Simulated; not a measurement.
{"formula": "Ag4GaAl2", "space_group": "P3m1", "property": "Bader charges", "method": {"name": "r²SCAN, with Bader's analysis of the density", "program": "our DFT code", "known_error": "In our tests on over 100 crystals, our DFT code's and VASP's mean charges of an element differed by 0.01 e in the median, and by about 0.3 e at most, in perchlorates, where our DFT code's match a calculation with all the electrons."}, "notes": ["Sites are numbered by element in the order of the structure's list, and are given only where an element's atoms differ by 0.05 e or more.", "A Bader charge is not an oxidation state: in a salt it's usually smaller, and in an alloy it also counts how the atoms share the space.", "Our own script averages the atoms' charges, and gives any maximum of the density on a bond between two like atoms of a non-metal or metalloid to those atoms.", "Electrons between the atoms, as in an electride, count as an atom's unless the density has a maximum there."], "values": {"mean_charges_e": {"Ag": -0.42, "Ga": 0.13, "Al": 0.77}, "charges_of_unlike_sites_e": {"Ag1": -0.73, "Ag2": -0.39, "Ag3": -0.08, "Ag4": -0.47}, "mean_basin_volumes_Å3": {"Ag": 18.8, "Ga": 16.0, "Al": 12.8}}, "structure": {"cell": {"a": 2.937, "c": 15.624}, "sites": [["Ag", "1a", 0, 0, 0], ["Ag", "1a", 0, 0, 0.279], ["Ag", "1b", "1/3", "2/3", 0.4313], ["Ag", "1b", "1/3", "2/3", 0.7183], ["Ga", "1c", "2/3", "1/3", 0.5734], ["Al", "1c", "2/3", "1/3", 0.1412], ["Al", "1c", "2/3", "1/3", 0.8583]], "relaxed_in": "r²SCAN", "starting_structure": "a calculated one from the Alexandria database"}, "ground_state": {"method": "r²SCAN", "program": "our DFT code", "energy_above_hull_meV_per_atom": 41, "magnetic_order": "none"}, "notes_on_the_results": {"notes": ["The remaining notes are on the crystal's structure and ground state.", "The crystal's relaxation began in space group Cm with 7 atoms in the primitive cell, and ended within 0.03 Å of the higher symmetry of space group P3m1."]}, "run_times": {"this_property": ["Our DFT code, r²SCAN single point with Bader charges (7 atoms, 867 k-points): 14 s on 16 vCPUs (AMD EPYC)."]}}